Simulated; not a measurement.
{"material": "amorphous Al₄₀Hf₃₇Si₂₃ oxide", "family": "amorphous high-κ oxides", "design": {"base": "Al", "second": "Hf", "second_percent": 37, "third": "Si", "third_percent": 23, "fourth": null, "fourth_percent": 0, "nitrogen": 0}, "nominal_atomic_percent": {"Al": 14.29, "Hf": 13.21, "O": 64.29, "Si": 8.21}, "method": "One cell of this glass, which learned potentials quenched from the melt and DFT then relaxed. One cell's values scatter about the glass's. Springs kept the hot anions from pairing. So fast a quench leaves more disorder than a real glass has, and the composition may really crystallise or unmix. VASP then calculated the cells in r²SCAN+rVV10 at one k-point, without spin. A cell counts as relaxed if no force is over 0.15 eV/Å. A learned potential proposes how the ions follow a strain or a field, and directions in which it slides are pinned. That can leave one cell's modulus a fifth too high. The moduli are Voigt's averages, an upper bound. Neighbours are counted within 1.32 times the cation's usual distance to its three nearest anions, and their means are over the cations. The mean bond length averages each kind of bond's median. The formation energy is from the elements' crystals and molecules, whose runs had their own cutoff and k-meshes, with no correction. The electrons' responses are plain r²SCAN's. The spectrum is of independent electrons on a finer mesh, with the empty bands raised by HSE06's shift. Tauc's line is fitted where α is 30,000 to 200,000 per cm, and no gap is given where it ends well below the cells' lowest transitions. The index is at 633 nm, from ε∞ in a finite field, with that spectrum's dispersion.", "check_against_measurements": {"summary": "Against measurements on dense films and bulk glasses of oxides and oxynitrides, this method's mean error, and its root-mean-square error in a change, were: density 1% low and 5% (45 cases); Young's modulus 18% low and 21% (29 cases); index 1% high and 3% (34 cases); dielectric constant κ 3% low and 37% (76 cases); Tauc gap 13% low and 23% (31 cases, and 1 with no value). Over amorphous materials of all sorts, they were 1% high and 2% for 50 bond lengths, and 1% high and 13% for 53 coordination numbers. No formation energy or thermal conductivity was compared.", "properties": {"density": {"bar": "met", "least_change_taken_as_resolved": "12%"}, "Young's modulus": {"bar": "missed, with an error in a change of 21% (23% among films), against a bar of 11% and 64% for predicting no change", "least_change_taken_as_resolved": "26%"}, "refractive index": {"bar": "missed, with an error in a change of 4.1% among films, against a bar of 3.5% and 19% for predicting no change", "least_change_taken_as_resolved": "7%"}, "dielectric constant κ": {"bar": "missed, with an error in a change of 37% (45% among films), against a bar of 15% and 90% for predicting no change", "least_change_taken_as_resolved": "57%"}, "Tauc gap": {"bar": "missed, with an error in a change of 23%, against a bar of 9% and 39% for predicting no change", "least_change_taken_as_resolved": "26%"}, "mean bond length": {"bar": "missed, with an error in a change of 2.7% among films, against a bar of 2% and 22% for predicting no change", "least_change_taken_as_resolved": "4%"}, "mean coordination number": {"bar": "missed, with an error in a change of 13% (15% among films), against a bar of 10% and 69% for predicting no change", "least_change_taken_as_resolved": "17%"}}}, "atoms_in_the_cell": {"Al": 14, "Hf": 13, "O": 63, "Si": 8}, "density_g_per_cm3": 5.678, "youngs_modulus_gpa": 137.459, "mean_coordination": 5.143, "mean_bond_length_angstrom": 1.93, "formation_energy_ev_per_atom": -3.335, "static_dielectric_constant": 11.13, "refractive_index": 1.819, "tauc_gap_ev": 5.972, "bulk_modulus_gpa": 105.473, "shear_modulus_gpa": 53.578, "electronic_dielectric_constant": 3.239, "hse06_gap_between_levels_at_gamma_ev": 5.627, "failures": [], "structure_from_the_learned_potential": {"cubic_cell_side_angstrom": 10.495, "positions_angstrom": {"Al": [[5.179, 1.345, 7.673], [5.284, 10.384, 1.9], [7.426, 7.961, 1.049], [0.014, 0.115, 5.378], [5.867, 4.781, 10.405], [8.232, 9.083, 7.006], [9.37, 5.194, 1.152], [7.537, 2.353, 3.847], [3.053, 9.365, 5.11], [10.006, 3.332, 5.278], [3.199, 8.45, 0.193], [6.987, 6.406, 8.029], [4.712, 9.109, 7.832], [1.734, 5.497, 0.146]], "Hf": [[3.044, 6.788, 7.694], [5.659, 7.254, 5.373], [3.944, 3.01, 1.287], [4.007, 4.335, 5.015], [7.345, 3.643, 6.795], [8.766, 6.052, 4.837], [1.839, 2.231, 3.629], [4.169, 6.915, 2.389], [6.732, 5.254, 2.671], [0.427, 2.753, 0.205], [9.757, 1.27, 8.168], [7.593, 2.481, 0.841], [10.366, 4.949, 8.161]], "O": [[8.823, 2.015, 9.855], [0.724, 4.072, 3.863], [5.725, 10.395, 3.615], [1.716, 9.225, 0.411], [4.163, 5.943, 6.28], [9.496, 9.982, 4.085], [6.609, 0.537, 0.562], [6.412, 2.473, 7.982], [2.428, 3.096, 5.719], [2.324, 3.813, 0.379], [0.095, 1.776, 4.612], [5.231, 0.143, 6.333], [8.307, 3.781, 4.669], [0.421, 3.042, 8.562], [10.475, 4.814, 10.246], [2.784, 0.693, 4.992], [0.642, 0.85, 9.784], [8.233, 7.732, 8.254], [2.679, 5.873, 3.517], [4.829, 5.001, 1.406], [0.086, 6.896, 8.829], [2.139, 5.515, 8.85], [3.536, 3.294, 3.287], [5.622, 3.026, 0.055], [8.796, 6.988, 0.344], [1.226, 9.1, 5.096], [0.673, 5.733, 1.756], [7.071, 9.123, 5.606], [7.098, 5.814, 6.285], [0.276, 6.703, 4.158], [4.123, 8.205, 4.197], [1.038, 0.967, 6.829], [3.425, 8.76, 6.693], [9.444, 3.346, 1.474], [4.133, 1.126, 1.612], [5.599, 3.514, 5.635], [7.243, 1.333, 5.207], [8.734, 5.605, 2.806], [10.078, 4.917, 6.115], [7.179, 6.958, 4.099], [6.702, 8.661, 10.133], [3.492, 1.668, 7.64], [7.925, 9.157, 2.148], [4.372, 8.863, 1.468], [9.116, 2.581, 6.757], [6.172, 6.965, 1.72], [1.495, 1.945, 1.796], [7.488, 4.702, 0.702], [1.473, 6.888, 6.503], [5.728, 5.7, 8.996], [6.54, 3.197, 2.687], [5.827, 7.799, 7.373], [5.253, 10.46, 8.875], [3.721, 8.2, 9.055], [8.201, 1.281, 2.582], [5.133, 5.706, 3.909], [9.553, 10.185, 6.796], [8.304, 4.938, 8.247], [2.893, 6.786, 0.791], [7.766, 10.411, 8.412], [9.446, 7.722, 5.917], [10.165, 10.422, 1.571], [9.776, 9.208, 9.797]], "Si": [[6.712, 10.18, 9.646], [0.387, 10.021, 0.197], [2.46, 1.618, 6.445], [8.948, 10.283, 2.636], [1.127, 5.56, 3.288], [6.327, 0.013, 5.104], [9.378, 7.685, 9.454], [0.527, 7.668, 5.499]]}}, "structure_relaxed_by_dft": {"cubic_cell_side_angstrom": 10.475, "positions_angstrom": {"Al": [[5.187, 1.353, 7.681], [5.278, 10.36, 1.91], [7.411, 7.942, 1.057], [0.025, 0.11, 5.371], [5.851, 4.766, 10.378], [8.227, 9.055, 6.994], [9.347, 5.192, 1.136], [7.456, 2.344, 3.86], [3.049, 9.339, 5.098], [9.973, 3.314, 5.238], [3.185, 8.447, 0.204], [6.981, 6.39, 8.014], [4.702, 9.113, 7.809], [1.724, 5.495, 0.133]], "Hf": [[3.07, 6.784, 7.69], [5.646, 7.23, 5.363], [3.937, 3.006, 1.28], [4.004, 4.323, 4.998], [7.352, 3.655, 6.785], [8.756, 6.043, 4.816], [1.842, 2.22, 3.607], [4.159, 6.894, 2.375], [6.722, 5.234, 2.673], [0.419, 2.751, 0.191], [9.738, 1.266, 8.145], [7.581, 2.479, 0.846], [10.415, 4.967, 8.119]], "O": [[8.828, 1.999, 9.849], [0.719, 4.061, 3.847], [5.709, 10.385, 3.625], [1.698, 9.209, 0.46], [4.15, 5.924, 6.259], [9.492, 9.952, 4.078], [6.602, 0.534, 0.576], [6.42, 2.486, 7.976], [2.423, 3.096, 5.702], [2.323, 3.823, 0.368], [0.106, 1.765, 4.603], [5.228, 0.111, 6.363], [8.263, 3.773, 4.643], [0.427, 3.047, 8.526], [10.446, 4.809, 10.206], [2.788, 0.688, 4.982], [0.661, 0.85, 9.748], [8.218, 7.717, 8.244], [2.674, 5.863, 3.504], [4.819, 4.988, 1.402], [0.113, 6.912, 8.831], [2.127, 5.49, 8.81], [3.522, 3.3, 3.271], [5.612, 3.013, 0.047], [8.777, 6.969, 0.348], [1.229, 9.075, 5.103], [0.669, 5.728, 1.736], [7.056, 9.082, 5.598], [7.078, 5.809, 6.268], [0.277, 6.695, 4.149], [4.118, 8.188, 4.19], [1.042, 0.957, 6.821], [3.403, 8.735, 6.683], [9.426, 3.346, 1.473], [4.13, 1.122, 1.629], [5.611, 3.501, 5.593], [7.23, 1.317, 5.226], [8.731, 5.596, 2.79], [10.045, 4.891, 6.083], [7.163, 6.934, 4.083], [6.689, 8.638, 10.122], [3.502, 1.676, 7.62], [7.904, 9.147, 2.148], [4.366, 8.847, 1.473], [9.098, 2.566, 6.725], [6.164, 6.94, 1.717], [1.504, 1.944, 1.768], [7.47, 4.689, 0.698], [1.467, 6.834, 6.507], [5.707, 5.669, 8.956], [6.487, 3.178, 2.672], [5.795, 7.776, 7.37], [5.237, 10.453, 8.882], [3.704, 8.211, 9.047], [8.166, 1.292, 2.607], [5.119, 5.693, 3.895], [9.54, 10.163, 6.784], [8.317, 4.954, 8.22], [2.88, 6.775, 0.777], [7.747, 10.39, 8.394], [9.429, 7.702, 5.925], [10.116, 10.462, 1.555], [9.745, 9.206, 9.792]], "Si": [[6.7, 10.159, 9.638], [0.383, 10.021, 0.202], [2.459, 1.619, 6.432], [8.921, 10.28, 2.642], [1.121, 5.549, 3.271], [6.313, 10.472, 5.115], [9.362, 7.678, 9.444], [0.532, 7.641, 5.505]]}}, "run_times": ["melt and quench on the learned potential PET-MAD-S 1.6 (with VASP's single points, to correct its pressure), 6 runs (98 atoms): 4,872 to 12,192 s each on 4 vCPUs (AMD EPYC).", "r²SCAN+rVV10 relaxation in VASP, 6 runs (98 atoms): 278 to 568 s each on 16 vCPUs (AMD EPYC, Intel Xeon).", "r²SCAN response to a field in VASP, 4 runs (98 atoms): 1,222 to 1,753 s each on 16 vCPUs (AMD EPYC).", "r²SCAN+rVV10 force constants in VASP, 4 runs (98 atoms): 407 to 749 s each on 16 vCPUs (AMD EPYC, Intel Xeon).", "r²SCAN+rVV10 elastic constants in VASP, 6 runs (98 atoms): 652 to 1,143 s each on 16 vCPUs (AMD EPYC, Intel Xeon).", "HSE06 levels in VASP, 4 runs (98 atoms): 112 to 198 s each on 16 vCPUs (AMD EPYC, Intel Xeon).", "r²SCAN optical spectrum in VASP, 4 runs (98 atoms): 483 to 687 s each on 16 vCPUs (AMD EPYC)."]}